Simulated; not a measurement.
{"series": "On the (110) face of a rutile difluoride, a metal atom takes 1 Cl in exchange for the surface's halide", "what_changes": "the compound", "about": "These values are gathered from the members' own records, and the series may have further members that aren't given here. A pair of members is compared in the methods that have both. The methods disagree on it if two put it in opposite orders, each by more than any stated margin, and it's otherwise too close to tell if one is within that margin. Signs are counted likewise. A percentage is null where the mean size is within the margin. Agreement between methods doesn't show that they're right.", "quantities": [{"quantity": "the energy to take up the last ligand from its acid, in eV", "methods_and_checks": ["A model of a step in thermal atomic layer etching. Materials and reagents are varied systematically, so this pair needn't be a known or workable etch. Each value is the energy of its equation's right side less the left, so a large positive one is a very unfavourable step. What isn't in square brackets is a gas. Each gas is the one written molecule, though some would condense or form dimers, as those of Al and Ga do strongly. Plane-wave PAW DFT, with no zero-point terms. Learned potentials proposed the structures, r²SCAN+rVV10 converged them, and any other method is a single point on those. RPBE has no dispersion term, so can put a state that dispersion binds, as it does a large adsorbed molecule, far too high. This sort missed our check against the temperatures at which chlorosilanes and TiCl₄ begin to etch fluoride powders, which tests only an order. Over 17 cases, the energy of an atom's whole removal from one flat face in r²SCAN+rVV10 put 28 of 38 like pairs (74%) in the measured order, where the mark was 75% and chance gives 50%. Those cases rest on seven slabs, and no other ligand or sort of surface was tested. With two or more ligands on the atom, one search alone can miss a far lower form. "], "members": [{"member": "CoF₂", "note": "[surface] + HCl → [Co with 1 Cl] + HF. HSE06-D3(BJ), RPBE and rev-vdW-DF2 are less sure here.", "r²SCAN+rVV10": -0.46, "HSE06-D3(BJ)": -0.48, "rev-vdW-DF2": -0.48, "RPBE": -0.27}, {"member": "MgF₂", "note": "No reliable value was found."}, {"member": "NiF₂", "note": "No reliable value was found."}, {"member": "ZnF₂", "note": "[surface] + HCl → [Zn with 1 Cl] + HF.", "r²SCAN+rVV10": -0.25, "HSE06-D3(BJ)": -0.3, "rev-vdW-DF2": -0.29, "RPBE": -0.08, "ωB97M-V": -0.29}], "agreement": {"margin": 0.03, "all methods but RPBE": {"on_each_member's_sign": {"agree": 2, "disagree": 0}, "on_each_pair's_order": {"agree": 1, "disagree": 0}}, "all methods": {"on_each_member's_sign": {"agree": 2, "disagree": 0}, "on_each_pair's_order": {"agree": 1, "disagree": 0}}, "HSE06-D3(BJ) against r²SCAN+rVV10": {"on_each_member's_sign": {"agree": 2, "disagree": 0}, "on_each_pair's_order": {"agree": 1, "disagree": 0}, "mean_difference": -0.035, "mean_absolute_difference_as_percent_of_the_mean_size": 9.9, "mean_absolute_difference_in_changes_between_members_as_percent_of_their_mean_size": 14.3}, "rev-vdW-DF2 against r²SCAN+rVV10": {"on_each_member's_sign": {"agree": 2, "disagree": 0}, "on_each_pair's_order": {"agree": 1, "disagree": 0}, "mean_difference": -0.03, "mean_absolute_difference_as_percent_of_the_mean_size": 8.5, "mean_absolute_difference_in_changes_between_members_as_percent_of_their_mean_size": 9.5}, "RPBE against r²SCAN+rVV10": {"on_each_member's_sign": {"agree": 2, "disagree": 0}, "on_each_pair's_order": {"agree": 1, "disagree": 0}, "mean_difference": 0.18, "mean_absolute_difference_as_percent_of_the_mean_size": 50.7, "mean_absolute_difference_in_changes_between_members_as_percent_of_their_mean_size": 9.5}}}, {"quantity": "the energy for the atom to leave with its ligands, in eV", "methods_and_checks": ["A model of a step in thermal atomic layer etching. Materials and reagents are varied systematically, so this pair needn't be a known or workable etch. Each value is the energy of its equation's right side less the left, so a large positive one is a very unfavourable step. What isn't in square brackets is a gas. Each gas is the one written molecule, though some would condense or form dimers, as those of Al and Ga do strongly. Plane-wave PAW DFT, with no zero-point terms. Learned potentials proposed the structures, r²SCAN+rVV10 converged them, and any other method is a single point on those. RPBE has no dispersion term, so can put a state that dispersion binds, as it does a large adsorbed molecule, far too high. This sort missed our check against the temperatures at which chlorosilanes and TiCl₄ begin to etch fluoride powders, which tests only an order. Over 17 cases, the energy of an atom's whole removal from one flat face in r²SCAN+rVV10 put 28 of 38 like pairs (74%) in the measured order, where the mark was 75% and chance gives 50%. Those cases rest on seven slabs, and no other ligand or sort of surface was tested. With two or more ligands on the atom, one search alone can miss a far lower form. "], "members": [{"member": "CoF₂", "note": "[Co with 1 Cl] → [vacancy] + CoFCl. In r²SCAN+rVV10 the vacancy can heal by 0.5 eV. HSE06-D3(BJ), RPBE and rev-vdW-DF2 are less sure here.", "r²SCAN+rVV10": 4.42, "HSE06-D3(BJ)": 4.15, "rev-vdW-DF2": 3.3, "RPBE": 1.75}, {"member": "MgF₂", "note": "No reliable value was found."}, {"member": "NiF₂", "note": "No reliable value was found."}, {"member": "ZnF₂", "note": "[Zn with 1 Cl] → [vacancy] + ZnFCl. In r²SCAN+rVV10 the vacancy can heal by 0.7 eV.", "r²SCAN+rVV10": 3.61, "HSE06-D3(BJ)": 3.16, "rev-vdW-DF2": 2.76, "RPBE": 1.29, "ωB97M-V": 3.45}], "agreement": {"margin": 0.03, "all methods but RPBE": {"on_each_member's_sign": {"agree": 2, "disagree": 0}, "on_each_pair's_order": {"agree": 1, "disagree": 0}}, "all methods": {"on_each_member's_sign": {"agree": 2, "disagree": 0}, "on_each_pair's_order": {"agree": 1, "disagree": 0}}, "HSE06-D3(BJ) against r²SCAN+rVV10": {"on_each_member's_sign": {"agree": 2, "disagree": 0}, "on_each_pair's_order": {"agree": 1, "disagree": 0}, "mean_difference": -0.36, "mean_absolute_difference_as_percent_of_the_mean_size": 9.0, "mean_absolute_difference_in_changes_between_members_as_percent_of_their_mean_size": 22.2}, "rev-vdW-DF2 against r²SCAN+rVV10": {"on_each_member's_sign": {"agree": 2, "disagree": 0}, "on_each_pair's_order": {"agree": 1, "disagree": 0}, "mean_difference": -0.985, "mean_absolute_difference_as_percent_of_the_mean_size": 24.5, "mean_absolute_difference_in_changes_between_members_as_percent_of_their_mean_size": 33.3}, "RPBE against r²SCAN+rVV10": {"on_each_member's_sign": {"agree": 2, "disagree": 0}, "on_each_pair's_order": {"agree": 1, "disagree": 0}, "mean_difference": -2.5, "mean_absolute_difference_as_percent_of_the_mean_size": 62.1, "mean_absolute_difference_in_changes_between_members_as_percent_of_their_mean_size": 43.2}}}, {"quantity": "the energy of the whole removal from this site, in eV", "methods_and_checks": ["A model of a step in thermal atomic layer etching. Materials and reagents are varied systematically, so this pair needn't be a known or workable etch. Each value is the energy of its equation's right side less the left, so a large positive one is a very unfavourable step. What isn't in square brackets is a gas. Each gas is the one written molecule, though some would condense or form dimers, as those of Al and Ga do strongly. Plane-wave PAW DFT, with no zero-point terms. Learned potentials proposed the structures, r²SCAN+rVV10 converged them, and any other method is a single point on those. RPBE has no dispersion term, so can put a state that dispersion binds, as it does a large adsorbed molecule, far too high. This sort missed our check against the temperatures at which chlorosilanes and TiCl₄ begin to etch fluoride powders, which tests only an order. Over 17 cases, the energy of an atom's whole removal from one flat face in r²SCAN+rVV10 put 28 of 38 like pairs (74%) in the measured order, where the mark was 75% and chance gives 50%. Those cases rest on seven slabs, and no other ligand or sort of surface was tested. With two or more ligands on the atom, one search alone can miss a far lower form. "], "members": [{"member": "CoF₂", "note": "[surface] + HCl → [vacancy] + CoFCl + HF. In r²SCAN+rVV10 the vacancy can heal by 0.5 eV. HSE06-D3(BJ), RPBE and rev-vdW-DF2 are less sure here.", "r²SCAN+rVV10": 3.97, "HSE06-D3(BJ)": 3.67, "rev-vdW-DF2": 2.81, "RPBE": 1.49}, {"member": "MgF₂", "note": "[surface] + HCl → [vacancy] + MgFCl + HF. In r²SCAN+rVV10 the vacancy can heal by 1.0 eV.", "r²SCAN+rVV10": 6.0, "HSE06-D3(BJ)": 5.69, "rev-vdW-DF2": 5.28, "RPBE": 4.19, "ωB97M-V": 5.74}, {"member": "NiF₂", "note": "[surface] + HCl → [vacancy] + NiFCl + HF. In r²SCAN+rVV10 the vacancy can heal by 0.9 eV. HSE06-D3(BJ) and rev-vdW-DF2 are less sure here.", "r²SCAN+rVV10": 4.94, "HSE06-D3(BJ)": 4.47, "rev-vdW-DF2": 3.42, "RPBE": 2.09, "ωB97M-V": 4.94}, {"member": "ZnF₂", "note": "[surface] + HCl → [vacancy] + ZnFCl + HF. In r²SCAN+rVV10 the vacancy can heal by 0.7 eV.", "r²SCAN+rVV10": 3.36, "HSE06-D3(BJ)": 2.86, "rev-vdW-DF2": 2.48, "RPBE": 1.2, "ωB97M-V": 3.17}], "agreement": {"margin": 0.03, "all methods but RPBE": {"on_each_member's_sign": {"agree": 4, "disagree": 0}, "on_each_pair's_order": {"agree": 6, "disagree": 0}}, "all methods": {"on_each_member's_sign": {"agree": 4, "disagree": 0}, "on_each_pair's_order": {"agree": 6, "disagree": 0}}, "HSE06-D3(BJ) against r²SCAN+rVV10": {"on_each_member's_sign": {"agree": 4, "disagree": 0}, "on_each_pair's_order": {"agree": 6, "disagree": 0}, "mean_difference": -0.395, "mean_absolute_difference_as_percent_of_the_mean_size": 8.6, "mean_absolute_difference_in_changes_between_members_as_percent_of_their_mean_size": 8.5}, "rev-vdW-DF2 against r²SCAN+rVV10": {"on_each_member's_sign": {"agree": 4, "disagree": 0}, "on_each_pair's_order": {"agree": 6, "disagree": 0}, "mean_difference": -1.07, "mean_absolute_difference_as_percent_of_the_mean_size": 23.4, "mean_absolute_difference_in_changes_between_members_as_percent_of_their_mean_size": 30.1}, "ωB97M-V against r²SCAN+rVV10": {"on_each_member's_sign": {"agree": 3, "disagree": 0}, "on_each_pair's_order": {"agree": 3, "disagree": 0}, "mean_difference": -0.15, "mean_absolute_difference_as_percent_of_the_mean_size": 3.1, "mean_absolute_difference_in_changes_between_members_as_percent_of_their_mean_size": 9.8}, "RPBE against r²SCAN+rVV10": {"on_each_member's_sign": {"agree": 4, "disagree": 0}, "on_each_pair's_order": {"agree": 6, "disagree": 0}, "mean_difference": -2.33, "mean_absolute_difference_as_percent_of_the_mean_size": 50.9, "mean_absolute_difference_in_changes_between_members_as_percent_of_their_mean_size": 38.7}}}, {"quantity": "the energy of the whole removal from the bulk crystal, in eV", "methods_and_checks": ["A model of a step in thermal atomic layer etching. Materials and reagents are varied systematically, so this pair needn't be a known or workable etch. Each value is the energy of its equation's right side less the left, so a large positive one is a very unfavourable step. What isn't in square brackets is a gas. Each gas is the one written molecule, though some would condense or form dimers, as those of Al and Ga do strongly. Plane-wave PAW DFT, with no zero-point terms. Learned potentials proposed the structures, r²SCAN+rVV10 converged them, and any other method is a single point on those. RPBE has no dispersion term, so can put a state that dispersion binds, as it does a large adsorbed molecule, far too high. This sort missed our check against the temperatures at which chlorosilanes and TiCl₄ begin to etch fluoride powders, which tests only an order. Over 17 cases, the energy of an atom's whole removal from one flat face in r²SCAN+rVV10 put 28 of 38 like pairs (74%) in the measured order, where the mark was 75% and chance gives 50%. Those cases rest on seven slabs, and no other ligand or sort of surface was tested. With two or more ligands on the atom, one search alone can miss a far lower form. "], "members": [{"member": "CoF₂", "note": "[Co's share of the crystal] + HCl → CoFCl + HF.", "r²SCAN+rVV10": 2.72, "HSE06-D3(BJ)": 2.53, "rev-vdW-DF2": 1.94, "RPBE": 1.04}, {"member": "MgF₂", "note": "[Mg's share of the crystal] + HCl → MgFCl + HF.", "r²SCAN+rVV10": 4.16, "HSE06-D3(BJ)": 3.97, "rev-vdW-DF2": 3.68, "RPBE": 2.86, "ωB97M-V": 3.96}, {"member": "NiF₂", "note": "[Ni's share of the crystal] + HCl → NiFCl + HF.", "r²SCAN+rVV10": 2.97, "HSE06-D3(BJ)": 2.65, "rev-vdW-DF2": 1.9, "RPBE": 1.0, "ωB97M-V": 2.95}, {"member": "ZnF₂", "note": "[Zn's share of the crystal] + HCl → ZnFCl + HF.", "r²SCAN+rVV10": 2.18, "HSE06-D3(BJ)": 1.85, "rev-vdW-DF2": 1.55, "RPBE": 0.65, "ωB97M-V": 2.04}], "agreement": {"margin": 0.03, "all methods but RPBE": {"on_each_member's_sign": {"agree": 4, "disagree": 0}, "on_each_pair's_order": {"agree": 5, "disagree": 1}}, "all methods": {"on_each_member's_sign": {"agree": 4, "disagree": 0}, "on_each_pair's_order": {"agree": 5, "disagree": 1}}, "HSE06-D3(BJ) against r²SCAN+rVV10": {"on_each_member's_sign": {"agree": 4, "disagree": 0}, "on_each_pair's_order": {"agree": 6, "disagree": 0}, "mean_difference": -0.258, "mean_absolute_difference_as_percent_of_the_mean_size": 8.6, "mean_absolute_difference_in_changes_between_members_as_percent_of_their_mean_size": 8.9}, "rev-vdW-DF2 against r²SCAN+rVV10": {"on_each_member's_sign": {"agree": 4, "disagree": 0}, "on_each_pair's_order": {"agree": 5, "disagree": 1}, "mean_difference": -0.74, "mean_absolute_difference_as_percent_of_the_mean_size": 24.6, "mean_absolute_difference_in_changes_between_members_as_percent_of_their_mean_size": 31.0}, "ωB97M-V against r²SCAN+rVV10": {"on_each_member's_sign": {"agree": 3, "disagree": 0}, "on_each_pair's_order": {"agree": 3, "disagree": 0}, "mean_difference": -0.12, "mean_absolute_difference_as_percent_of_the_mean_size": 3.9, "mean_absolute_difference_in_changes_between_members_as_percent_of_their_mean_size": 9.1}, "RPBE against r²SCAN+rVV10": {"on_each_member's_sign": {"agree": 4, "disagree": 0}, "on_each_pair's_order": {"agree": 5, "disagree": 1}, "mean_difference": -1.62, "mean_absolute_difference_as_percent_of_the_mean_size": 53.9, "mean_absolute_difference_in_changes_between_members_as_percent_of_their_mean_size": 34.9}}}, {"quantity": "the energy to take up the last ligand from another reagent, in eV", "methods_and_checks": ["A model of a step in thermal atomic layer etching. Materials and reagents are varied systematically, so this pair needn't be a known or workable etch. Each value is the energy of its equation's right side less the left, so a large positive one is a very unfavourable step. What isn't in square brackets is a gas. Each gas is the one written molecule, though some would condense or form dimers, as those of Al and Ga do strongly. Plane-wave PAW DFT, with no zero-point terms. Learned potentials proposed the structures, r²SCAN+rVV10 converged them, and any other method is a single point on those. RPBE has no dispersion term, so can put a state that dispersion binds, as it does a large adsorbed molecule, far too high. This sort missed our check against the temperatures at which chlorosilanes and TiCl₄ begin to etch fluoride powders, which tests only an order. Over 17 cases, the energy of an atom's whole removal from one flat face in r²SCAN+rVV10 put 28 of 38 like pairs (74%) in the measured order, where the mark was 75% and chance gives 50%. Those cases rest on seven slabs, and no other ligand or sort of surface was tested. With two or more ligands on the atom, one search alone can miss a far lower form. "], "members": [{"member": "CoF₂", "note": "[surface] + SiCl₄ → [Co with 1 Cl] + SiFCl₃. HSE06-D3(BJ), RPBE and rev-vdW-DF2 are less sure here.", "r²SCAN+rVV10": -1.0, "HSE06-D3(BJ)": -0.91, "rev-vdW-DF2": -0.96, "RPBE": -0.73}, {"member": "MgF₂", "note": "No reliable value was found."}, {"member": "NiF₂", "note": "No reliable value was found."}, {"member": "ZnF₂", "note": "[surface] + SiCl₄ → [Zn with 1 Cl] + SiFCl₃.", "r²SCAN+rVV10": -0.8, "HSE06-D3(BJ)": -0.74, "rev-vdW-DF2": -0.77, "RPBE": -0.55, "ωB97M-V": -0.81}], "agreement": {"margin": 0.03, "all methods but RPBE": {"on_each_member's_sign": {"agree": 2, "disagree": 0}, "on_each_pair's_order": {"agree": 1, "disagree": 0}}, "all methods": {"on_each_member's_sign": {"agree": 2, "disagree": 0}, "on_each_pair's_order": {"agree": 1, "disagree": 0}}, "HSE06-D3(BJ) against r²SCAN+rVV10": {"on_each_member's_sign": {"agree": 2, "disagree": 0}, "on_each_pair's_order": {"agree": 1, "disagree": 0}, "mean_difference": 0.075, "mean_absolute_difference_as_percent_of_the_mean_size": 8.3, "mean_absolute_difference_in_changes_between_members_as_percent_of_their_mean_size": 15.0}, "rev-vdW-DF2 against r²SCAN+rVV10": {"on_each_member's_sign": {"agree": 2, "disagree": 0}, "on_each_pair's_order": {"agree": 1, "disagree": 0}, "mean_difference": 0.035, "mean_absolute_difference_as_percent_of_the_mean_size": 3.9, "mean_absolute_difference_in_changes_between_members_as_percent_of_their_mean_size": 5.0}, "RPBE against r²SCAN+rVV10": {"on_each_member's_sign": {"agree": 2, "disagree": 0}, "on_each_pair's_order": {"agree": 1, "disagree": 0}, "mean_difference": 0.26, "mean_absolute_difference_as_percent_of_the_mean_size": 28.9, "mean_absolute_difference_in_changes_between_members_as_percent_of_their_mean_size": 10.0}}}, {"quantity": "the energy of the whole removal from this site by that reagent, in eV", "methods_and_checks": ["A model of a step in thermal atomic layer etching. Materials and reagents are varied systematically, so this pair needn't be a known or workable etch. Each value is the energy of its equation's right side less the left, so a large positive one is a very unfavourable step. What isn't in square brackets is a gas. Each gas is the one written molecule, though some would condense or form dimers, as those of Al and Ga do strongly. Plane-wave PAW DFT, with no zero-point terms. Learned potentials proposed the structures, r²SCAN+rVV10 converged them, and any other method is a single point on those. RPBE has no dispersion term, so can put a state that dispersion binds, as it does a large adsorbed molecule, far too high. This sort missed our check against the temperatures at which chlorosilanes and TiCl₄ begin to etch fluoride powders, which tests only an order. Over 17 cases, the energy of an atom's whole removal from one flat face in r²SCAN+rVV10 put 28 of 38 like pairs (74%) in the measured order, where the mark was 75% and chance gives 50%. Those cases rest on seven slabs, and no other ligand or sort of surface was tested. With two or more ligands on the atom, one search alone can miss a far lower form. "], "members": [{"member": "CoF₂", "note": "[surface] + SiCl₄ → [vacancy] + CoFCl + SiFCl₃. In r²SCAN+rVV10 the vacancy can heal by 0.5 eV. HSE06-D3(BJ), RPBE and rev-vdW-DF2 are less sure here.", "r²SCAN+rVV10": 3.42, "HSE06-D3(BJ)": 3.24, "rev-vdW-DF2": 2.33, "RPBE": 1.02}, {"member": "MgF₂", "note": "[surface] + SiCl₄ → [vacancy] + MgFCl + SiFCl₃. In r²SCAN+rVV10 the vacancy can heal by 1.0 eV.", "r²SCAN+rVV10": 5.45, "HSE06-D3(BJ)": 5.25, "rev-vdW-DF2": 4.8, "RPBE": 3.73, "ωB97M-V": 5.22}, {"member": "NiF₂", "note": "[surface] + SiCl₄ → [vacancy] + NiFCl + SiFCl₃. In r²SCAN+rVV10 the vacancy can heal by 0.9 eV. HSE06-D3(BJ) and rev-vdW-DF2 are less sure here.", "r²SCAN+rVV10": 4.39, "HSE06-D3(BJ)": 4.03, "rev-vdW-DF2": 2.94, "RPBE": 1.63, "ωB97M-V": 4.42}, {"member": "ZnF₂", "note": "[surface] + SiCl₄ → [vacancy] + ZnFCl + SiFCl₃. In r²SCAN+rVV10 the vacancy can heal by 0.7 eV.", "r²SCAN+rVV10": 2.82, "HSE06-D3(BJ)": 2.42, "rev-vdW-DF2": 2.0, "RPBE": 0.74, "ωB97M-V": 2.64}], "agreement": {"margin": 0.03, "all methods but RPBE": {"on_each_member's_sign": {"agree": 4, "disagree": 0}, "on_each_pair's_order": {"agree": 6, "disagree": 0}}, "all methods": {"on_each_member's_sign": {"agree": 4, "disagree": 0}, "on_each_pair's_order": {"agree": 6, "disagree": 0}}, "HSE06-D3(BJ) against r²SCAN+rVV10": {"on_each_member's_sign": {"agree": 4, "disagree": 0}, "on_each_pair's_order": {"agree": 6, "disagree": 0}, "mean_difference": -0.285, "mean_absolute_difference_as_percent_of_the_mean_size": 7.1, "mean_absolute_difference_in_changes_between_members_as_percent_of_their_mean_size": 9.3}, "rev-vdW-DF2 against r²SCAN+rVV10": {"on_each_member's_sign": {"agree": 4, "disagree": 0}, "on_each_pair's_order": {"agree": 6, "disagree": 0}, "mean_difference": -1.0, "mean_absolute_difference_as_percent_of_the_mean_size": 24.9, "mean_absolute_difference_in_changes_between_members_as_percent_of_their_mean_size": 30.1}, "ωB97M-V against r²SCAN+rVV10": {"on_each_member's_sign": {"agree": 3, "disagree": 0}, "on_each_pair's_order": {"agree": 3, "disagree": 0}, "mean_difference": -0.127, "mean_absolute_difference_as_percent_of_the_mean_size": 3.5, "mean_absolute_difference_in_changes_between_members_as_percent_of_their_mean_size": 9.9}, "RPBE against r²SCAN+rVV10": {"on_each_member's_sign": {"agree": 4, "disagree": 0}, "on_each_pair's_order": {"agree": 6, "disagree": 0}, "mean_difference": -2.24, "mean_absolute_difference_as_percent_of_the_mean_size": 55.7, "mean_absolute_difference_in_changes_between_members_as_percent_of_their_mean_size": 38.8}}}]}